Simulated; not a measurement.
{"formula": "SiO2", "space_group": "P6/mcc", "property": "effective masses", "method": {"name": "r²SCAN without spin–orbit coupling or phonons, as the bare bands' conductivity masses, averaged over each edge's carriers at 300 K", "program": "The DFT code and BoltzTraP2 26.3.1", "known_error": "In our tests against HSE06 with spin–orbit coupling, r²SCAN's mean masses were 8% off for the electrons of 12 semiconductors and 13% off for the holes of nine, which were mostly too light."}, "notes": ["A carrier's mass is the harmonic mean over directions.", "The distance to the next band is the least at one k-point, among the states within 0.1 eV of the edge.", "The remaining notes are on the crystal's structure and ground state.", "The gap in r²SCAN is typically 20 to 30% too narrow, by our tests."], "caution": "The crystal's structure or ground state is in some doubt; see the notes after the results.", "structure": {"cell": {"a": 13.808, "c": 8.553}, "sites": [["Si", "24m", 0.1229, 0.4558, 0.1874], ["O", "12j", 0.3669, 0, 0.25], ["O", "12k", 0.2096, 0.4192, 0.25], ["O", "12k", 0.4202, 0.8404, 0.25], ["O", "12l", 0.1223, 0.4564, 0]], "relaxed_in": "r²SCAN", "starting_structure": "a calculated one from the Materials Project"}, "values": {"electron_mass_mₑ": 0.67, "electron_masses_by_direction_mₑ": {"in the ab plane": 0.71, "along c": 0.59}, "electron_density_of_states_mass_mₑ": 0.66, "effective_density_of_conduction_states_at_300_K_per_cm3": 1.3e+19, "conduction_bottom_at": "Γ", "distance_to_the_next_conduction_band_eV": 0.75, "hole_mass_mₑ": 2.9, "hole_masses_by_direction_mₑ": {"in the ab plane": 11, "along c": 1.2}, "hole_density_of_states_mass_mₑ": 6.1, "effective_density_of_valence_states_at_300_K_per_cm3": 3.8e+20, "valence_top_at": "Γ", "distance_to_the_next_valence_band_eV": 0.0}, "measured": ["Measured on SiO2 (amorphous): electron mass 0.5 m_e (film, tunnelling effective mass, thermally grown thin oxide, Fowler-Nordheim tunnelling)."], "ground_state": {"method": "r²SCAN", "program": "dft", "energy_above_hull_meV_per_atom": 21, "magnetic_order": "none"}, "notes_on_the_results": {"notes": ["Two bands meet at the valence top, to within 5 meV.", "The remaining notes are on the crystal's structure and ground state.", "The crystal lies 21 meV per atom above another structure of this formula, a measured one (COD 9005017) in space group P3_221."]}, "run_times": {"this_property": ["r²SCAN single point with band energies, 5 runs (72 atoms, 12 k-points): from 16 s (bands at 9 k-points) to 3.1 min (bands at 320 k-points) on 16 vCPUs (AMD EPYC), summing to 8.1 min.", "BoltzTraP2, band interpolation and Boltzmann transport (72 atoms, 16 bands, 127 irreducible k-points): 4 s on 4 vCPUs (AMD EPYC).", "Together these used 2.2 vCPU-hours."]}}